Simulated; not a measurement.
{"formula": "C16H17N3O4", "space_group": "P-1", "property": "doping limits", "method": {"name": "r²SCAN+rVV10 supercells of the charged native defects, at one k-point, corrected for their size, and set against HSE06's band edges", "program": "VASP 6.6.1, with our DFT code for the band edges and the permittivity, and pydefect 0.10.1 for the correction", "known_error": "Where two crystals' limits differed by 0.75 eV or more, the one with the lower value had reached the higher measured carrier density in 26 of 26 p-type pairs, mostly against three oxides, and 36 of 47 n-type ones, and in wide gaps the limits can be too hopeful by 0.7 eV or more."}, "notes": ["A limit is the Fermi level at which the first of these native defects costs nothing, and says nothing of whether a dopant dissolves or is shallow."], "caution": "Some of these results are doubtful; see the notes after them.", "structure": {"cell": {"a": 6.433, "b": 10.534, "c": 11.297, "alpha": 75.4, "beta": 85.52, "gamma": 75.97}, "sites": [["C", "2i", 0.0132, 0.2473, 0.4899], ["C", "2i", 0.0337, 0.4007, 0.1616], ["C", "2i", 0.0885, 0.3145, 0.5696], ["C", "2i", 0.0944, 0.0823, 0.3674], ["C", "2i", 0.0974, 0.746, 0.9798], ["C", "2i", 0.1161, 0.2192, 0.0563], ["C", "2i", 0.1223, 0.8887, 0.6577], ["C", "2i", 0.1196, 0.4701, 0.2389], ["C", "2i", 0.1609, 0.1511, 0.4412], ["C", "2i", 0.1796, 0.5669, 0.874], ["C", "2i", 0.1792, 0.2948, 0.1254], ["C", "2i", 0.2042, 0.7223, 0.5407], ["C", "2i", 0.2434, 0.6402, 0.9453], ["C", "2i", 0.2708, 0.0999, 0.0268], ["C", "2i", 0.2718, 0.7893, 0.6151], ["C", "2i", 0.4533, 0.7391, 0.2387], ["H", "2i", 0.1481, 0.8037, 0.0347], ["H", "2i", 0.1904, 0.4396, 0.7034], ["H", "2i", 0.2068, 0.0062, 0.3312], ["H", "2i", 0.2611, 0.3009, 0.5771], ["H", "2i", 0.2489, 0.0908, 0.9347], ["H", "2i", 0.246, 0.0073, 0.0907], ["H", "2i", 0.2968, 0.4858, 0.8474], ["H", "2i", 0.329, 0.1282, 0.4634], ["H", "2i", 0.3172, 0.6453, 0.5057], ["H", "2i", 0.3432, 0.2694, 0.1556], ["H", "2i", 0.2863, 0.7812, 0.2609], ["H", "2i", 0.4087, 0.6144, 0.9734], ["H", "2i", 0.4356, 0.1047, 0.0366], ["H", "2i", 0.4368, 0.7637, 0.643], ["H", "2i", 0.4653, 0.7331, 0.1428], ["H", "2i", 0.4484, 0.1933, 0.7508], ["H", "2i", 0.4363, 0.5525, 0.3098], ["O", "2i", 0.0635, 0.0492, 0.7701], ["O", "2i", 0.3143, 0.4524, 0.2514], ["O", "2i", 0.3919, 0.9519, 0.7352], ["O", "2i", 0.469, 0.3896, 0.6815], ["N", "2i", 0.0266, 0.4481, 0.7019], ["N", "2i", 0.0491, 0.6122, 0.3716], ["N", "2i", 0.197, 0.9674, 0.7265]], "relaxed_in": "r²SCAN+rVV10", "starting_structure": "a measured one from the Crystallography Open Database"}, "values": {"host_band_gap_eV": 2.6, "p_type_limit_above_valence_band_eV": 2.0, "n_type_limit_below_conduction_band_eV": 3.09, "growth_for_these_limits": "the one that needs the least gas"}, "ground_state": {"method": "r²SCAN+rVV10", "program": "our DFT code", "energy_above_hull_meV_per_atom": 289, "magnetic_order": "none"}, "notes_on_the_results": {"notes": ["Its two limits cross in one growth, so at every Fermi level some native defect's formation energy is below zero, and by these energies the crystal would disorder or decompose in that growth.", "The limits are from vacancies of C, H, O and N; the vacancies of whole C₁₅N₃H₁₃O₃ and CH₄O groups; interstitial C, H, O and N; the antisites C on H, C on O, C on N, H on C, H on O, H on N, O on C, O on H, O on N, N on C, N on H and N on O. Of the sites of C, H and O, only three each were calculated. Net charges are in brackets, with any spin. The elements' usual charges are no guide here, so each is taken with its electrons paired at growing charges of both signs, up to one that is too great for it, and beyond 4 only as far as its ions' full charges lead. Unpaired electrons are tried where one of those states has a level for them. A listed state needn't be the defect's stable one anywhere in the gap, and at a high charge may include carriers that the host traps beside it. A defect that rebuilds its bonds in a way that wasn't calculated may cost less, which would make a limit too hopeful. No group was calculated as an interstitial. The supercell has 160 atoms, and its images lie 10.9 Å apart. There, at one mean-value k-point, away from Γ, VASP relaxed 471 defect structures with PBEsol, and then, with r²SCAN+rVV10, each defect's best at each charge that it held. A relaxation stops, often at its first step in the second functional, once it is predicted to gain under 4 meV more in the first or 8 meV in the second, and that gain is counted. One that runs out of steps may have up to 50 meV left. The size correction (after Kumagai and Oba) uses a static permittivity of 2.8 to 5.5 by axis.", "Aligned by the mean electrostatic potential, HSE06's valence-band top lies 0.31 eV below r²SCAN+rVV10's, and its conduction-band bottom 0.38 eV above r²SCAN+rVV10's, whose gap is 1.91 eV with the supercell's settings. The chemical potentials are bounded by the crystal's competing phases, calculated in our DFT code with r²SCAN+rVV10 at 0 K, and by H₂, N₂ and O₂ at 1000 K and 1 bar, with free energies from CODATA and the NIST-JANAF tables. Any lower form of its own formula is ignored. These energies put the crystal 289 meV per atom above its competing phases of other formulas, so it is taken as level with them, which narrows the chemical potentials' range or fixes them. No growth is in equilibrium with so unstable a crystal. Its own atoms' chemical potentials are on average 0.29 eV higher than those that are used, and one element's may be many times that, which could shift a limit either way.", "p-type limit: 2.00 eV, counted from the valence-band top into the gap. With the Fermi level there, H on O (+) costs nothing. This is with chemical potentials, counted from the elements at 0 K, of 0.00 eV for C, −0.32 eV for H, −2.56 eV for O and −0.56 eV for N, in equilibrium with elemental C, solid H₂O from the Materials Project, solid NH₃·H₂O and solid CH₄ from the Materials Project. By these energies the crystal can't form from H₂, N₂ and O₂ at 1000 K and 1 bar (−0.71 eV for H, −1.03 eV for N and −1.10 eV for O), so the growth that needs the least of those gases is taken, whether or not it is the best. For p-type doping it is usually the worst.", "In that growth, with the Fermi level at the valence-band top, the formation energies, in the order in which the donors would pin it, are −2.00 eV for H on O (+), −1.06 eV for the N vacancy (+), −1.02 eV for interstitial H (+), −0.96 eV for C on N (+), −0.82 eV for H on C (+), −0.02 eV for O on N (+), 0.00 eV for N on C (+), 0.40 eV for the O vacancy (2+), 0.75 eV for O on C (+, spin 1/2), 2.07 eV for O on C (2+), 2.07 eV for interstitial C (2+), 2.24 eV for C on H (2+, spin 1/2), 2.34 eV for the C vacancy (2+), 1.20 eV for the C vacancy (+, spin 1/2), 4.07 eV for C on H (3+), 1.37 eV for the O vacancy (+, spin 1/2), 1.74 eV for the H vacancy (+), 1.95 eV for interstitial C (+, spin 1/2), 2.13 eV for interstitial N (+), 4.32 eV for C on O (2+), 2.22 eV for C on H (+), 2.42 eV for N on O (+), 2.43 eV for O on H (+), 2.96 eV for C on O (+, spin 1/2) and 3.07 eV for N on H (+, spin 1/2). Where a defect costs more at a greater charge, by these energies it never takes that charge with the Fermi level in the gap. For a lower form of the C vacancy (2+), a lower form of the H vacancy (+), a lower form of C on H (+), a lower form of C on H (3+), a lower form of C on H (2+, spin 1/2), a lower form of C on O (2+), H on N (2+) and a lower form of O on C (2+) there is only a rough estimate from PBEsol, by which each would pin the Fermi level later. H on O (+) has 1 N at 1.04 Å, where O had 1 N at 1.23 Å, and lies 0.7 Å off the site.", "n-type limit: 3.09 eV, counted from the conduction-band bottom into the gap. With the Fermi level there, C on N (−) costs nothing. This is in the same growth.", "In that growth, with the Fermi level at the conduction-band bottom, the formation energies, in the order in which the acceptors would pin it, are −3.09 eV for C on N (−), −0.91 eV for H on N (−, spin 1/2), −0.65 eV for H on O (−), −0.62 eV for H on N (2−), 0.07 eV for N on C (−), 0.26 eV for the N vacancy (−), 0.57 eV for N on O (−), 0.78 eV for interstitial H (−), 0.87 eV for H on C (−), 0.94 eV for O on H (−), 0.96 eV for the H vacancy (−), 1.62 eV for interstitial N (−), 4.10 eV for N on H (2−), 2.33 eV for O on N (−), 2.76 eV for N on H (−, spin 1/2), 2.98 eV for the C vacancy (−, spin 1/2), 7.16 eV for O on C (2−), 4.86 eV for C on H (−, spin 1) and 6.04 eV for O on C (−, spin 1/2). Where a defect costs more at a greater charge, by these energies it never takes that charge with the Fermi level in the gap. For the C vacancy (2−), a lower form of interstitial H (−), C on O (2−), a lower form of O on C (2−) and a lower form of N on H (2−) there is only a rough estimate from PBEsol, by which each would pin the Fermi level later. C on N (−) has 2 O at 1.26 Å and 1 C at 1.52 Å, where N had 2 O at 1.23 Å and 1 C at 1.45 Å.", "HSE06 often falls short in a gap this wide. DD-RSH-CAM, a hybrid whose exact exchange follows the crystal's screening in r²SCAN, puts the band edges 3.9 eV apart, by our DFT code and without spin–orbit coupling. In oxides that is often 0.5 eV or more too wide. With its edges in place of HSE06's, the same defects would give a p-type limit of 2.63 eV and an n-type limit of 3.76 eV. In our tests on four oxides and nitrides, published n-type limits lay within about 0.2 eV of DD-RSH-CAM's, and three p-type ones between the two hybrids'.", "The C vacancy (4+), the C vacancy (3+), the H vacancy (3+), the H vacancy (2+), the O vacancy (4+), the O vacancy (3+), the N vacancy (3+), the N vacancy (2+), the C₁₅N₃H₁₃O₃ vacancy (2+), the C₁₅N₃H₁₃O₃ vacancy (+), the CH₄O vacancy (2+), the CH₄O vacancy (+), interstitial C (4+), interstitial C (3+), interstitial H (3+), interstitial H (2+), interstitial O (2+), interstitial O (+), interstitial N (3+), interstitial N (2+), C on O (4+), C on O (3+), C on N (3+), C on N (2+), H on C (3+), H on C (2+), H on O (3+), H on O (2+), H on N (4+), H on N (3+), O on C (4+), O on C (3+), O on H (3+), O on H (2+), O on N (3+), O on N (2+), N on C (3+), N on C (2+), N on H (2+), N on O (3+) and N on O (2+) are left out, since each doesn't hold that charge here, and takes electrons from the valence band or from distant atoms. The C vacancy (4−), the C vacancy (3−), the H vacancy (3−), the H vacancy (2−), the O vacancy (2−), the O vacancy (−), the N vacancy (3−), the N vacancy (2−), the C₁₅N₃H₁₃O₃ vacancy (2−), the C₁₅N₃H₁₃O₃ vacancy (−), the CH₄O vacancy (2−), the CH₄O vacancy (−), interstitial C (2−), interstitial C (−), interstitial H (3−), interstitial H (2−), interstitial O (2−), interstitial O (−), interstitial N (3−), interstitial N (2−), C on H (3−), C on H (2−), C on O (4−), C on O (3−), C on N (3−), C on N (2−), H on C (3−), H on C (2−), H on O (3−), H on O (2−), H on N (4−), H on N (3−), O on C (4−), O on C (3−), O on H (3−), O on H (2−), O on N (3−), O on N (2−), N on C (3−), N on C (2−), N on H (4−), N on H (3−), N on O (3−) and N on O (2−) are left out, since each doesn't hold that charge here, and gives electrons to the conduction band or to distant atoms. Whether a defect holds a charge was tested only in PBEsol or r²SCAN, so a state that is left out might be held with the Fermi level between r²SCAN's band edge and HSE06's. One of the runs for C on H (3+) gave no usable energy, so a cheaper form may have been missed. A hole or an electron in a wide orbital that is made of a band's own states is taken to move with that band's edge from r²SCAN to HSE06. The formation energies above include that change, which is 0.63 eV for the C vacancy (2+), 0.38 eV for the O vacancy (+, spin 1/2), 0.63 eV for C on H (3+), 0.63 eV for C on O (2+), 0.63 eV for C on N (+), 0.63 eV for O on C (2+), 0.63 eV for O on H (+), 0.63 eV for N on O (+), 0.75 eV for the N vacancy (−), 0.75 eV for H on O (−), 0.75 eV for O on C (2−) and 0.75 eV for O on N (−).", "The remaining notes are on the crystal's structure and ground state.", "Its volume ends 9% smaller than in the measured structure from which it began. The calculation leaves out thermal and zero-point expansion.", "In our tests on crystals of molecules, so narrow a gap in r²SCAN+rVV10 was typically 25 to 40% narrower than HSE06's, which may itself be too narrow."]}, "run_times": {"this_property": ["Our DFT code, r²SCAN single point, 2 runs (80 atoms): 12 s (16 k-points) and 54 s (72 k-points) on 16 vCPUs (Intel Xeon).", "Our DFT code, r²SCAN single point with band energies, 4 runs (80 atoms): from 9 s (16 k-points, bands at 15 k-points) to 22 s (16 k-points, bands at 89 k-points) on 16 vCPUs (AMD EPYC), summing to 61 s.", "Our DFT code, HSE06 single point with band energies (80 atoms, 12 k-points, bands at 2 k-points): 3.6 min on 32 vCPUs (Intel Xeon).", "Our DFT code, r²SCAN DFPT Γ-point phonons, permittivity and Born charges with their ground state (80 atoms, 24 k-points, further k-points of its own for the field's response): 4.1 min on 16 vCPUs (AMD EPYC).", "pydefect, finite-size charge corrections, 516 runs: 2 to 4 s each on 4 vCPUs, summing to 21 min.", "Our DFT code, r²SCAN DFPT permittivity and Born charges with their ground state (80 atoms, 24 k-points, further k-points of its own for the field's response): 2.4 min on 16 vCPUs (Intel Xeon).", "Our DFT code, RPA@r²SCAN dielectric matrix at one q-point with its ground state (80 atoms, 2 k-points, 2,998 empty bands, 100 eV screening cutoff): 7.5 min on 16 vCPUs (Intel Xeon).", "Our DFT code, DD-RSH-CAM single point (80 atoms, 12 k-points): 4.4 min on 32 vCPUs (Intel Xeon).", "Our DFT code, DD-RSH-CAM's screened stand-in single point with band energies (80 atoms, 12 k-points, bands at 2 k-points): 7.0 min on 32 vCPUs (Intel Xeon).", "Its runs, timed or not, include those on the perfect crystal, and any on an element, but not those behind its hull of competing phases."]}}